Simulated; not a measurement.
{"formula": "NdAuO3", "space_group": "Pbcm", "property": "relaxed structure and formation energy", "method": {"name": "r²SCAN", "program": "our DFT code", "known_error": "On compounds of trivalent lanthanides with 4f in the core in our tests, it missed measured volumes by 1.5% and five formation enthalpies by 0.1 eV per atom on average. Its competing phases and elements may have used any of our builds. Put on one zero, their energies agreed within 0.13 meV per atom in nine of ten, but about one magnetic run in fifty ended in another state."}, "notes": ["A learned potential took the relaxation's first steps, and DFT finished it. No distortion of lower symmetry was looked for, except any that an order of spins or orbitals brings, so the crystal may be unstable against one.", "The values with spin–orbit coupling rest on a further run, with no atom moved. All the others leave it out.", "The hull is built from a list of measured and predicted phases of these elements, in the same method. Most of those were relaxed by a learned potential and then loosely by DFT, which in a few left the potential's cell as it was.", "A label such as O1 counts that element's sites, in the structure's order.", "The formation energy is relative to double hcp Nd, fcc Au and O₂ molecules.", "Our list of phases has no other structure of this formula, so none was compared.", "Nd is calculated as trivalent, with its 4f electrons held in the core, so their moment and levels are left out. Its PAW file is pslibrary's, regenerated with an added f projector that was set by agreement with VASP.", "Holding 4f in the core leaves false steps in formation energy from one lanthanide to the next. In our tests against measurement, and relative to La₂O₃, the sesquioxides in plain r²SCAN are bound too weakly by 0.4 eV for each Pr, 0.25 for Nd and 0.1 for Sm, and too strongly by up to 0.1 for Tb to Er and 0.2 for Tm. Gd's and Lu's, with 4f in the valence, are 0.15 and 0.2 too weak on that scale. The steps are smaller in alloys. The energy above the hull mostly cancels these steps. A frozen 4f shell overstates the lanthanides' contraction. In our r²SCAN tests against measured cells, insulators' volumes were typically 2% too large with Pr or Nd and 1 to 2% too small with Dy to Tm, against 0.5% too large with Y, La or Lu.", "The gap in r²SCAN is usually too narrow, but the 4f levels that are left out, above all Pr's and Tb's, can really lie inside a wide gap, and make the real one narrower still.", "Its values with spin–orbit coupling are our DFT code's without it, plus the changes that VASP finds in r²SCAN, since our DFT code can't add it with our PAW files that hold 4f electrons in the core."], "structure": {"cell": {"a": 3.974, "b": 12.92, "c": 5.653}, "sites": [["Nd", "4d", 0.2361, 0.0805, 0.25], ["Au", "4d", 0.4344, 0.8299, 0.25], ["O", "4c", 0.3167, 0.25, 0], ["O", "8e", 0.2441, 0.5783, 0.5045]], "relaxed_in": "r²SCAN", "before_relaxation": {"source": "a calculated one from the Alexandria database", "space_group": "Pbcm", "cell": {"a": 4.007, "b": 13.106, "c": 5.703}, "sites": [["Nd", "4d", 0.2378, 0.0792, 0.25], ["Au", "4d", 0.4305, 0.8301, 0.25], ["O", "4c", 0.3177, 0.25, 0], ["O", "8e", 0.2431, 0.5766, 0.5027]]}}, "values": {"formation_energy_eV_per_atom": -2.036, "energy_above_hull_meV_per_atom": 0, "band_gap_eV": 2.33, "gap_is_direct": true, "least_direct_gap_eV": 2.33, "density_g_per_cm3": 8.91, "volume_Å3_per_atom": 14.51, "magnetic_order_without_4f_moments": "none", "formation_energy_with_spin_orbit_eV_per_atom": -2.039, "band_gap_with_spin_orbit_eV": 2.27, "least_direct_gap_with_spin_orbit_eV": 2.27, "dimensions_of_bonding": 3, "is_polar": false, "nearest_neighbours_Å": {"Au–O": 1.98, "Nd–O": 2.39}, "neighbours": {"Nd": "8 O at 2.39 to 2.63 Å [NdO₈ cube]", "Au": "4 O (2 at 1.98 and 2 at 2.01 Å) [AuO₄ square]", "O1": "2 Au at 2.01 Å (121° apart) and 2 Nd at 2.63 Å", "O2": "1 Au at 1.98 Å and 3 Nd (1 at 2.39, 1 at 2.48 and 1 at 2.52 Å)"}, "shortest_distances_of_other_pairs_Å": {"Nd–Au": 3.32, "Au–Au": 3.5, "Nd–Nd": 3.97}, "lowest_mixture_of_other_formulas": [{"formula": "Nd4Au2O9", "space_group": "Pbcn", "share_of_atoms": 0.75, "formation_energy_eV_per_atom": -2.585, "structure_is_from": "the Materials Project"}, {"formula": "Au2O3", "space_group": "Fdd2", "share_of_atoms": 0.25, "formation_energy_eV_per_atom": -0.144, "structure_is_from": "the Materials Project"}], "energy_above_that_mixture_meV_per_atom": -62}, "notes_on_the_results": {"notes": ["Through its 8 O, Nd shares edges with 6 Nd and 4 Au, and corners with 2 Nd and 2 Au. Through its 4 O, Au shares edges with 4 Nd, and corners with 2 Nd and 2 Au (Au–O–Au 121°).", "The relaxed crystal is itself among the listed phases, one built by analogy with a form of LaAuO₃.", "No moments survive from a start with parallel spins.", "The band gap is direct, at a point near k = (0, 0, 0.36). Here k is in the reciprocal axes of the conventional cell.", "In VASP's r²SCAN, the gap with spin–orbit coupling is 2.25 eV, against 2.31 eV without it."]}, "run_times": {"relaxation_and_ground_state": ["The learned potential PET-OMat, first guess at the structure, which DFT may not use (20 atoms): 13 s on 4 vCPUs (AMD EPYC).", "Our DFT code, r²SCAN single point, 2 runs (20 atoms): 25 s (32 k-points, spin-polarised) and 36 s (140 k-points) on 4 vCPUs (Intel Xeon).", "Our DFT code, r²SCAN relaxation (20 atoms, 32 k-points, 6 steps): 36 s on 4 vCPUs (Intel Xeon).", "Our DFT code, r²SCAN single point with band energies, 3 runs (20 atoms, 32 k-points): from 10 s (bands at 82 k-points) to 11 s (bands at 38 k-points) on 16 vCPUs (Intel Xeon), summing to 31 s."]}}